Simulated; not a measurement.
{"formula": "La3Ru2Ge7", "space_group": "Cmmm", "property": "electric field gradients and quadrupole couplings", "method": {"name": "r²SCAN", "program": "dft", "known_error": "In our tests on 74 crystals, 83 quadrupole couplings of various elements lay typically 10% from the measured ones, and within 25% four times in five, though small ones can be far off."}, "notes": ["The gradients are for atoms at rest. Vzz is the tensor's principal value of largest size. A coupling is the size of eQVzz/h, for the isotope's tabulated quadrupole moment Q (Stone, IAEA, INDC(NDS)-0833, 2021). A site's number counts its element's sites in the structure's order."], "caution": "Some of these results are doubtful; see the notes after them.", "values": {"sites": {"La1": {"Vzz_1e21_V_per_m2": -8.56, "asymmetry": 0.12, "Vzz_axis": "along b (towards a neighbouring Ru)", "isotope": "139La", "quadrupole_coupling_size_MHz": 42.6, "highest_NQR_line_MHz": 9.12}, "La2": {"Vzz_1e21_V_per_m2": 2.57, "asymmetry": 0.42, "Vzz_axis": "along b", "isotope": "139La", "quadrupole_coupling_size_MHz": 12.8, "highest_NQR_line_MHz": 2.69}, "Ru": {"Vzz_1e21_V_per_m2": -1.78, "asymmetry": 0.71, "isotope": "101Ru", "quadrupole_coupling_size_MHz": 19.8, "highest_NQR_line_MHz": 5.49}, "Ge1": {"Vzz_1e21_V_per_m2": 8.59, "asymmetry": 0.1, "isotope": "73Ge", "quadrupole_coupling_size_MHz": 40.7, "highest_NQR_line_MHz": 6.78}, "Ge2": {"Vzz_1e21_V_per_m2": 11.0, "asymmetry": 0.02, "isotope": "73Ge", "quadrupole_coupling_size_MHz": 52.1, "highest_NQR_line_MHz": 8.69}, "Ge3": {"Vzz_1e21_V_per_m2": 20.9, "asymmetry": 0.29, "isotope": "73Ge", "quadrupole_coupling_size_MHz": 99.0, "highest_NQR_line_MHz": 16.4}, "Ge4": {"Vzz_1e21_V_per_m2": 19.4, "asymmetry": 0.3, "isotope": "73Ge", "quadrupole_coupling_size_MHz": 91.9, "highest_NQR_line_MHz": 15.2}}}, "structure": {"cell": {"a": 4.411, "b": 26.036, "c": 4.443}, "sites": [["La", "2a", 0, 0, 0], ["La", "4j", 0, 0.3162, 0.5], ["Ru", "4i", 0, 0.1266, 0], ["Ge", "2c", 0.5, 0, 0.5], ["Ge", "4i", 0, 0.2202, 0], ["Ge", "4i", 0, 0.4132, 0], ["Ge", "4j", 0, 0.0876, 0.5]], "relaxed_in": "r²SCAN", "starting_structure": "a calculated one from the Alexandria database"}, "ground_state": {"method": "r²SCAN", "program": "dft", "energy_above_hull_meV_per_atom": 59, "magnetic_order": "none"}, "notes_on_the_results": {"notes": ["At Ru, Ge1, Ge2, Ge3 and Ge4, a coarser mesh of k-points may change the gradient by up to a quarter, or by 0.04 × 10²¹ V/m² where it is small."]}, "run_times": {"this_property": ["r²SCAN single point with electric field gradients, 2 runs (12 atoms): 26 s (495 k-points) and 36 s (720 k-points) on 16 vCPUs (Intel Xeon)."]}}